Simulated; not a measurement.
{"formula": "TaNiSe2", "space_group": "P2_1/c", "property": "relaxed structure and formation energy", "method": {"name": "r²SCAN+rVV10", "program": "dft", "known_error": "On layered crystals in our tests, it missed measured formation enthalpies by 0.08 eV per atom and volumes by 1.9% on average. Its competing phases and elements may have used any of our builds. Put on one zero, their energies agreed within 0.13 meV per atom in nine of ten, but about one magnetic run in fifty ended in another state."}, "notes": ["A learned potential took the relaxation's first steps, and DFT finished it. No distortion of lower symmetry was looked for, except any that an order of spins or orbitals brings, so the crystal may be unstable against one.", "The values with spin–orbit coupling rest on a further run, with no atom moved. All the others leave it out.", "The hull is built from a list of measured and predicted phases of these elements, in the same method. Most of those were relaxed by a learned potential and then loosely by DFT, which in a few left the potential's cell as it was.", "In our tests the cohesive energies of 22 transition metals missed by 0.4 eV per atom on average, and a compound carries its elements' errors in proportion.", "The states at the Fermi level are averaged over about 0.1 eV.", "A label such as Se1 counts that element's sites, in the structure's order.", "The formation energy is relative to ferromagnetic fcc Ni, bcc Ta and trigonal Se."], "values": {"formation_energy_eV_per_atom": -0.661, "energy_above_hull_meV_per_atom": 75, "cohesive_energy_eV_per_atom": 5.32, "band_gap_eV": 0.0, "states_at_fermi_level_per_eV_per_atom": 0.26, "unenhanced_sommerfeld_coefficient_mJ_per_K2_per_mol_of_atoms": 0.62, "density_g_per_cm3": 8.56, "volume_Å3_per_atom": 19.28, "magnetic_order": "none", "formation_energy_with_spin_orbit_eV_per_atom": -0.659, "band_gap_with_spin_orbit_eV": 0.0, "states_at_fermi_level_with_spin_orbit_per_eV_per_atom": 0.27, "dimensions_of_bonding": 2, "is_polar": false, "nearest_neighbours_Å": {"Ni–Se": 2.37, "Ta–Se": 2.58}, "neighbours": {"Ni": "4 Se at 2.37 to 2.45 Å, 1 Ni at 2.43 Å and 4 Ta at 2.62 to 2.82 Å [NiSe₄ tetrahedron, angles 94 to 120°]", "Ta": "5 Se at 2.58 to 2.86 Å, 4 Ni at 2.62 to 2.82 Å and 3 Ta (1 at 3.04 and 2 at 3.13 Å) [1 more Se at 3.41 Å]", "Se1": "2 Ni at 2.42 and 2.45 Å and 3 Ta (1 at 2.58, 1 at 2.60 and 1 at 2.86 Å)", "Se2": "2 Ni at 2.37 and 2.39 Å and 2 Ta at 2.59 and 2.67 Å"}, "lowest_mixture_of_other_formulas": [{"formula": "Ta2NiSe5", "space_group": "Cmcm", "share_of_atoms": 0.8, "formation_energy_eV_per_atom": -0.833, "structure_is_from": "the Materials Project"}, {"formula": "TaNi3", "space_group": "I4/mmm", "share_of_atoms": 0.2, "formation_energy_eV_per_atom": -0.346, "structure_is_from": "the Materials Project"}], "energy_above_that_mixture_meV_per_atom": 75}, "structure": {"cell": {"a": 7.77, "b": 6.018, "c": 7.674, "beta": 120.72}, "sites": [["Ni", "4e", 0.1298, 0.1412, 0.067], ["Ta", "4e", 0.0198, 0.5182, 0.2072], ["Se", "4e", 0.2179, 0.7485, 0.0848], ["Se", "4e", 0.316, 0.2477, 0.4123]], "relaxed_in": "r²SCAN+rVV10", "before_relaxation": {"source": "a calculated one from the Alexandria database", "space_group": "P2_1/c", "cell": {"a": 8.103, "b": 6.081, "c": 7.773, "beta": 117.57}, "sites": [["Ni", "4e", 0.1207, 0.142, 0.0582], ["Ta", "4e", 0.019, 0.5192, 0.2066], ["Se", "4e", 0.2045, 0.7463, 0.069], ["Se", "4e", 0.2959, 0.2487, 0.3916]]}}, "notes_on_the_results": {"notes": ["Through its 4 Se, Ni shares edges with 1 Ni and 4 Ta, and corners with 2 Ni (Ni–Se–Ni 117°) and 2 Ta. Through its 5 Se, Ta shares edges with 4 Ni and 3 Ta, and corners with 2 Ni and 2 Ta (Ta–Se–Ta 121°).", "The strongest bonds, judged by their lengths, form layers, and the shortest contact between those is Se–Se at 3.61 Å.", "Another structure of this formula, one built by analogy with a form of TaNiTe₂, in space group Pmna, lies 3 meV per atom above the crystal, which counts as a tie, and has nearly the same volume.", "No lower state came from starting with parallel or opposed spins.", "It has no gap, as the valence and conduction bands overlap, by at least 0.37 eV.", "With spin–orbit coupling it has no gap, as the valence and conduction bands overlap by at least 0.31 eV. Without it there is none, as they overlap by at least 0.37 eV. The two overlaps come from different k-points, so a change in them needn't all be the coupling's."]}, "run_times": {"relaxation_and_ground_state": ["The learned potential PET-OMat, first guess at the structure, which DFT may not use (16 atoms): 9 s on 4 vCPUs (Intel Xeon).", "r²SCAN+rVV10 single point, 17 runs: from 10 s (16 atoms, 128 k-points, light settings) to 79 s (32 atoms, 64 k-points, spin-polarised, light settings) on 16 vCPUs (Intel Xeon), summing to 9.5 min.", "r²SCAN+rVV10 relaxation, 2 runs (16 atoms): 37 s (120 k-points, 9 steps) and 47 s (300 k-points, 4 steps) on 16 vCPUs (Intel Xeon).", "r²SCAN+rVV10 single point with band energies, 3 runs (16 atoms, 150 k-points): from 24 s (bands at 35 k-points) to 41 s (bands at 260 k-points) on 16 vCPUs (Intel Xeon), summing to 92 s.", "r²SCAN+rVV10 single point with density of states (16 atoms, 64 k-points, 512-point k-mesh for the density of states): 32 s on 16 vCPUs (Intel Xeon).", "r²SCAN+rVV10+SOC single point with density of states (16 atoms, 64 k-points, 512-point k-mesh for the density of states): 1.9 min on 16 vCPUs (Intel Xeon).", "r²SCAN+rVV10+SOC single point with band energies (16 atoms, 64 k-points, bands at 15 k-points): 50 s on 16 vCPUs (Intel Xeon).", "Together these used 4.2 vCPU-hours."]}}